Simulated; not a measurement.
{"formula": "PdCm2O4", "space_group": "Cmce", "property": "relaxed structure and formation energy", "method": {"name": "r²SCAN", "program": "dft", "known_error": "On compounds of Pa to Cm in our tests, with or without rVV10, it missed over 50 measured formation enthalpies by 0.07 to 0.08 eV per atom and 147 volumes by 2.2% on average."}, "notes": ["DFT took every step of the relaxation. No distortion of lower symmetry was looked for, except any that an order of spins or orbitals brings, so the crystal may be unstable against one.", "The values with spin–orbit coupling rest on a further run, with no atom moved and the spins started along c. All the others leave it out. With Pa to Cm we haven't tested the coupling's effect on the formation energy against measurement, and it can differ much between functionals and between programs.", "The hull is built from a list of measured and predicted phases of these elements, in the same method. Most of those were relaxed by a learned potential and then loosely by DFT, which in a few left the potential's cell as it was.", "In our tests the cohesive energies of 22 transition metals missed by 0.4 eV per atom on average, and a compound carries its elements' errors in proportion.", "In our tests the cohesive energies of Th to Cm missed by up to 1 eV per atom.", "The density takes Cm's mass number as 247.", "A label such as O1 counts that element's sites, in the structure's order.", "Our list of phases has no other structure of this formula, so none was compared.", "Nearly all the compounds of Cm from which the hull is built are copies of like elements' compounds, so a missing competing phase is likelier than usual.", "Curium has no stable isotope, so this crystal is radioactive.", "Without a U, r²SCAN can turn an insulating oxide or halide with moments into a metal.", "r²SCAN can choose the wrong magnetic order in a metal."], "caution": "Some of these results are doubtful; see the notes after them.", "values": {"formation_energy_eV_per_atom": -2.691, "energy_above_hull_meV_per_atom": 11, "cohesive_energy_eV_per_atom": 5.98, "band_gap_eV": 0.0, "states_at_fermi_level_per_eV_per_atom": 0.22, "unenhanced_sommerfeld_coefficient_mJ_per_K2_per_mol_of_atoms": 0.53, "density_g_per_cm3": 11.12, "volume_Å3_per_atom": 14.18, "magnetic_order": "antiferromagnetic", "kind_of_order_is_decided_in_this_method": true, "net_moment_μB_per_formula_unit": 0.0, "formation_energy_with_spin_orbit_eV_per_atom": -2.677, "band_gap_with_spin_orbit_eV": 0.0, "states_at_fermi_level_with_spin_orbit_per_eV_per_atom": 0.48, "dimensions_of_bonding": 3, "is_polar": false, "nearest_neighbours_Å": {"Pd–O": 2.05, "Cm–O": 2.28}, "neighbours": {"Pd": "4 O at 2.05 Å [PdO₄ square]", "Cm": "6 O (2 at 2.28, 2 at 2.36 and 2 at 2.45 Å) [2 more O at 3.15 Å]", "O1": "4 Cm (2 at 2.28 and 2 at 2.36 Å)", "O2": "2 Pd at 2.05 Å (153° apart) and 2 Cm at 2.45 Å"}, "shortest_distances_of_other_pairs_Å": {"Pd–Cm": 3.42, "Cm–Cm": 3.68, "Pd–Pd": 3.99}, "lowest_mixture_of_other_formulas": [{"formula": "Pd2Cm2O5", "space_group": "P4_2/m", "share_of_atoms": 0.643, "formation_energy_eV_per_atom": -2.258, "structure_is_by_analogy": true}, {"formula": "Cm2O3", "space_group": "Ia-3", "share_of_atoms": 0.357, "formation_energy_eV_per_atom": -3.499, "structure_is_by_analogy": true}], "energy_above_that_mixture_meV_per_atom": 11}, "structure": {"cell": {"a": 12.463, "b": 5.646, "c": 5.641}, "sites": [["Pd", "4a", 0, 0, 0], ["Cm", "8d", 0.3449, 0, 0], ["O", "8e", 0.25, 0.2391, 0.25], ["O", "8f", 0, 0.189, 0.689]], "relaxed_in": "r²SCAN", "before_relaxation": {"source": "a guess, made by putting other elements into another crystal's structure, with its cell estimated from like compounds, by learned potentials and a fit to DFT's volumes", "space_group": "Cmce", "cell": {"a": 12.493, "b": 5.641, "c": 5.638}, "sites": [["Pd", "4a", 0, 0, 0], ["Cm", "8d", 0.3428, 0, 0], ["O", "8e", 0.25, 0.2403, 0.25], ["O", "8f", 0, 0.1831, 0.6831]]}}, "notes_on_the_results": {"notes": ["The states at the Fermi level are averaged over about 0.1 eV. Its bands overlap so little that this average may be what gives it most of them, so they and the Sommerfeld coefficient are only rough.", "Through its 4 O, Pd shares corners with 4 Pd (Pd–O–Pd 153°) and 8 Cm. Through its 6 O, Cm shares edges with 5 Cm, and corners with 4 Pd and 4 Cm (Cm–O–Cm 119°).", "The formation energy is relative to fcc Pd (ferromagnetic in r²SCAN, unlike the real metal; the moments lower that metal by about 10 meV per Pd atom), antiferromagnetic distorted double hcp Cm and O₂ molecules.", "The relaxed crystal is itself among the listed phases, one built by analogy with a form of Sm₂PdO₄.", "Any gap is under 0.05 eV, as the valence and conduction bands touch or nearly do. They are at most 0.04 eV apart.", "With spin–orbit coupling it has no gap, as the valence and conduction bands overlap by at least 0.07 eV."]}, "run_times": {"relaxation_and_ground_state": ["r²SCAN single point, 3 runs (14 atoms, spin-polarised): from 38 s (48 k-points) to 90 s (144 k-points, light settings) on 4 vCPUs (Intel Xeon), summing to 3.3 min.", "r²SCAN single point, 11 runs (spin-polarised): from 12 s (14 atoms, 144 k-points, light settings) to 86 s (14 atoms, 504 k-points) on 16 vCPUs (Intel Xeon), summing to 6.4 min.", "r²SCAN relaxation, 2 runs (14 atoms, 200 k-points, spin-polarised): 2.1 min (7 steps) and 2.9 min (6 steps) on 16 vCPUs (Intel Xeon).", "r²SCAN single point with band energies, 4 runs (14 atoms, 504 k-points, spin-polarised): from 97 s (bands at 15 k-points) to 3.1 min (bands at 318 k-points) on 16 vCPUs (Intel Xeon), summing to 9.7 min.", "r²SCAN single point with density of states (14 atoms, 90 k-points, 720-point k-mesh for the density of states, spin-polarised): 55 s on 16 vCPUs (Intel Xeon).", "r²SCAN+SOC single point with density of states (14 atoms, 90 k-points, 720-point k-mesh for the density of states): 6.4 min on 16 vCPUs (Intel Xeon).", "r²SCAN+SOC single point with band energies (14 atoms, 90 k-points, bands at 12 k-points): 4.1 min on 16 vCPUs (Intel Xeon).", "Together these used 8.9 vCPU-hours."]}}